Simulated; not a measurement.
{"formula": "C30H14CuF8O4", "space_group": "P-1", "property": "band gap", "method": {"name": "HSE06, without phonons or spin–orbit coupling", "program": "dft", "known_error": "In our tests on nine magnetic oxides of copper, HSE06's gap was always wider than the measured one, by 1.4 eV on average."}, "notes": ["The least direct gap is taken within one spin.", "HSE06's band edges were sought on its k-mesh, at points where the ground state's bands lie at or near their edges, and where its own levels pointed to a narrower gap. So a place that symmetry doesn't fix is usually taken from those bands, and is only rough.", "Excitations within a partly filled d shell can absorb light far below this gap.", "Coordinates of k are in the reciprocal axes of the conventional cell.", "The remaining notes are on the crystal's structure and ground state.", "r²SCAN+rVV10 can choose the wrong magnetic order, or give one to a crystal that really has none."], "caution": "The crystal's structure or ground state is in some doubt; see the notes after the results.", "values": {"band_gap_eV": 3.73, "gap_type": "indirect", "valence_top_at": "near k = (0.33, 0.33, −0.5)", "conduction_bottom_at": "zone-boundary point k = (0.5, −0.5, 0)", "least_direct_gap_eV": 3.77, "least_direct_gap_at": "zone-boundary point k = (0.5, −0.5, 0)", "sizes_of_the_largest_moments_within_atomic_spheres_μB": {"Cu": 0.73}}, "structure": {"cell": {"a": 7.075, "b": 7.113, "c": 12.154, "alpha": 97.98, "beta": 101.33, "gamma": 96.56}, "sites": [["Cu", "1a", 0, 0, 0], ["H", "2i", 0.003, 0.3714, 0.652], ["H", "2i", 0.151, 0.3772, 0.9228], ["H", "2i", 0.2136, 0.6777, 0.8431], ["H", "2i", 0.2833, 0.7921, 0.4995], ["H", "2i", 0.3357, 0.3938, 0.6106], ["H", "2i", 0.3236, 0.9017, 0.3218], ["H", "2i", 0.4869, 0.2572, 0.2324], ["C", "2i", 0.0233, 0.3088, 0.5694], ["C", "2i", 0.0758, 0.1466, 0.3545], ["C", "2i", 0.1079, 0.8588, 0.6192], ["C", "2i", 0.1031, 0.0526, 0.2426], ["C", "2i", 0.1369, 0.7815, 0.5141], ["C", "2i", 0.2092, 0.3208, 0.5476], ["C", "2i", 0.2304, 0.2394, 0.4418], ["C", "2i", 0.2391, 0.9244, 0.2417], ["C", "2i", 0.2704, 0.823, 0.1417], ["C", "2i", 0.2797, 0.4081, 0.8888], ["C", "2i", 0.3152, 0.5746, 0.8435], ["C", "2i", 0.3901, 0.5207, 0.1961], ["C", "2i", 0.4159, 0.2831, 0.8931], ["C", "2i", 0.4167, 0.6876, 0.1502], ["C", "2i", 0.4823, 0.6128, 0.8016], ["O", "2i", -0.0032, 0.0946, 0.155], ["O", "2i", 0.1841, 0.8329, 0.041], ["F", "2i", 0.2291, 0.487, 0.2386], ["F", "2i", 0.2631, 0.9506, 0.6983], ["F", "2i", 0.3869, 0.1252, 0.9397], ["F", "2i", 0.4118, 0.2533, 0.4212]], "relaxed_in": "r²SCAN+rVV10", "starting_structure": "a measured one from the Crystallography Open Database"}, "ground_state": {"method": "r²SCAN+rVV10", "program": "dft", "energy_above_hull_meV_per_atom": 321, "band_gap_eV": 1.75, "magnetic_order": "ferromagnetic", "kind_of_order_is_decided_in_this_method": false}, "notes_on_the_results": {"notes": ["Both edges belong to the minority spin.", "The remaining notes are on the crystal's structure and ground state.", "The magnetic order is undecided, since the lowest states are too close to rank with confidence. The spins lie 7.1 Å or more apart and hardly couple, so they would be paramagnetic at all but the lowest temperatures."]}, "run_times": {"this_property": ["HSE06 single point with band energies (57 atoms, 18 k-points, bands at 7 k-points, spin-polarised): 1.7 min on 32 vCPUs (Intel Xeon)."]}}